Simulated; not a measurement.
{"formula": "HoPtSb", "space_group": "F-43m", "property": "relaxed structure and formation energy", "method": {"name": "r²SCAN", "program": "our DFT code", "known_error": "On compounds of trivalent lanthanides with 4f in the core in our tests, it missed measured volumes by 1.5% and five formation enthalpies by 0.1 eV per atom on average. Its competing phases and elements may have used one too. Put on one zero, their energies agreed within 0.13 meV per atom in nine of ten, but about one magnetic run in fifty ended in another state."}, "notes": ["A learned potential took the relaxation's first steps, and DFT finished it. No distortion of lower symmetry was looked for, except any that an order of spins or orbitals brings, so the crystal may be unstable against one.", "The values with spin–orbit coupling rest on a further run, with no atom moved. All the others leave it out. In our tests on six compounds, our DFT code and VASP differed by 0.01 eV per atom on average in the coupling's effect on the formation energy.", "The hull is built from a list of measured and predicted phases of these elements, in the same method. Most of those were relaxed by a learned potential and then loosely by DFT, which in a few left the potential's cell as it was.", "Ho is calculated as trivalent, with its 4f electrons held in the core, so their moment and levels are left out. Its PAW file is pslibrary's, regenerated with an added f projector that was set by agreement with VASP.", "With spin–orbit coupling a gap in r²SCAN is usually too narrow, unless the bands are inverted, so it needn't be nearer the real one than the gap without.", "Its values with spin–orbit coupling are our DFT code's without it, plus the changes that VASP finds in r²SCAN, since our DFT code can't add it with our PAW files that hold 4f electrons in the core."], "caution": "Some of these results are doubtful; see the notes after them.", "structure": {"cell": {"a": 6.548}, "sites": [["Ho", "4a", 0, 0, 0], ["Pt", "4c", 0.25, 0.25, 0.25], ["Sb", "4b", 0.5, 0.5, 0.5]], "relaxed_in": "r²SCAN", "before_relaxation": {"source": "a calculated one from the Materials Project", "space_group": "F-43m", "cell": {"a": 6.55}, "sites": [["Ho", "4a", 0, 0, 0], ["Pt", "4c", 0.25, 0.25, 0.25], ["Sb", "4b", 0.5, 0.5, 0.5]]}}, "values": {"formation_energy_eV_per_atom": -1.377, "energy_above_hull_meV_per_atom": 0, "band_gap_eV": 0.39, "gap_is_direct": true, "least_direct_gap_eV": 0.39, "density_g_per_cm3": 11.4, "volume_Å3_per_atom": 23.4, "magnetic_order_without_4f_moments": "none", "formation_energy_with_spin_orbit_eV_per_atom": -1.355, "band_gap_with_spin_orbit_eV": 0.15, "least_direct_gap_with_spin_orbit_eV": 0.15, "dimensions_of_bonding": 3, "is_polar": false, "nearest_neighbours_Å": {"Ho–Pt": 2.84, "Pt–Sb": 2.84}, "neighbours": {"Ho": "4 Pt at 2.84 Å and 6 Sb at 3.27 Å", "Pt": "4 Sb at 2.84 Å and 4 Ho at 2.84 Å", "Sb": "4 Pt at 2.84 Å and 6 Ho at 3.27 Å"}, "lowest_mixture_of_other_formulas": [{"formula": "Ho3Pt3Sb4", "space_group": "I-43d", "share_of_atoms": 0.667, "formation_energy_eV_per_atom": -1.125, "structure_is_by_analogy": true}, {"formula": "HoPt2", "space_group": "Cmcm", "share_of_atoms": 0.2, "formation_energy_eV_per_atom": -1.265, "structure_is_by_analogy": true}, {"formula": "HoSb", "space_group": "Fm-3m", "share_of_atoms": 0.133, "formation_energy_eV_per_atom": -1.355, "structure_is_from": "the Materials Project"}], "energy_above_that_mixture_meV_per_atom": -194}, "notes_on_the_results": {"notes": ["With a gap as narrow as this crystal's, r²SCAN can put the wrong valley lowest, as it does in Ge.", "The formation energy is relative to hcp Ho (with weak ferromagnetic 5d moments in r²SCAN; another order or stacking of that metal may lie slightly lower), fcc Pt and rhombohedral Sb.", "The HoPt₂ in the mixture lies 61 meV per atom below a measured form, which is in space group Fd-3m (COD 1537883).", "Learned potentials relaxed some other structures of this formula and put them higher, and DFT didn't calculate them. The nearest is in space group P6_3mc, and is estimated to lie about 135 meV per atom higher.", "The relaxed crystal is itself among the listed phases, one from the Materials Project, and the Materials Project or the COD lists a sample in its space group.", "Formation energies here have false steps from one lanthanide to the next. The energy above the hull mostly cancels these steps. These calculations overstate the lanthanides' contraction. In our r²SCAN tests against measured cells, insulators' volumes were typically 2% too large with Pr or Nd and 1 to 2% too small with Dy to Tm, against 0.5% too large with Y, La or Lu.", "No moments survive from a start with parallel spins.", "The band gap is direct, at Γ.", "In VASP's r²SCAN, the gap with spin–orbit coupling is 0.15 eV, against 0.37 eV without it. Its band edges weren't searched for again with spin–orbit coupling, so its gap with that may be too wide. Its two gaps alone don't show whether spin–orbit coupling has inverted the bands.", "Without spin–orbit coupling, a narrow gap in r²SCAN of a compound of Sb, Te, Hg or Tl can be too wide as well as too narrow."]}, "run_times": {"relaxation_and_ground_state": ["The learned potential PET-OMat, first guess at the structure, which DFT may not use (3 atoms): 12 s on 4 vCPUs (AMD EPYC).", "Our DFT code, r²SCAN single point, 4 runs (3 atoms): from 4 s (6×6×6 k-mesh, light settings) to 6 s (5×5×5 k-mesh, spin-polarised) on 4 vCPUs (AMD EPYC), summing to 20 s.", "Our DFT code, r²SCAN relaxation (3 atoms, 7×7×7 k-mesh, 4 steps): 6 s on 4 vCPUs (AMD EPYC).", "Our DFT code, r²SCAN single point with band energies, 3 runs (3 atoms, 7×7×7 k-mesh): from 5 s (bands at 2 k-points) to 7 s (bands at 72 k-points) on 4 vCPUs (AMD EPYC), summing to 17 s."]}}